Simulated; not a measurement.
{"formula": "K2Na2Gd4Nb2O13", "space_group": "C2/c", "property": "infrared spectrum", "method": {"name": "r²SCAN, from the harmonic vibrations at Γ and the Born charges, with those charges from Berry phases, and with the electronic permittivity in HSE06", "program": "dft", "known_error": "In our tests of r²SCAN on 200 measured infrared and Raman lines of 41 crystals, half of the frequencies were within 1.6% and nine in ten within 7%, soft ones worst, but no intensity was compared with a measurement; none of those tests was on a magnet."}, "notes": ["In our tests HSE06's electronic permittivity was 5% below the measured one in MnO, and 7 to 25% below PBEsol+U's in four oxides.", "By symmetry, the optical modes are 34Ag + 35Bg, seen in Raman spectra alone; and 33Au + 33Bu, seen in infrared spectra alone.", "Only a few kinds of bond are examined in naming a mode's motion, so it may also stretch others.", "The lines are at their harmonic, transverse frequencies. Stability away from Γ wasn't calculated. Intensities are areas, averaged over directions and for a mole of the formula as it's written. A relative one has the largest as 100, and is null where symmetry forbids the line. Brackets give the direction of the field that is absorbed. Only the main shares of the kinetic energy are given.", "The remaining notes are on the crystal's structure and ground state.", "In a wide-gap oxide of Ti, V, Nb, Ta, Mo or W, the gap in r²SCAN is typically 0 to 15% below the measured edge of absorption, by our tests.", "r²SCAN can choose the wrong magnetic order, or give one to a crystal that really has none."], "caution": "Some of these results are doubtful; see the notes after them.", "values": {"infrared_active_lines": 66, "strongest_line_cm-1": 385, "its_intensity_km_per_mol": 1427, "total_intensity_km_per_mol": 15757, "highest_polar_longitudinal_frequency_cm-1": 849, "lines": [{"frequency_cm-1": 65, "symmetry": "Au (∥ b)", "relative_intensity": 0, "raman_active": false, "kinetic_energy": "Gd 68%, O 16%"}, {"frequency_cm-1": 70, "symmetry": "Bu (⊥ b)", "relative_intensity": 0, "raman_active": false, "kinetic_energy": "Gd 61%, O 16%, Nb 16%"}, {"frequency_cm-1": 72, "symmetry": "Bg", "relative_intensity": null, "raman_active": true, "kinetic_energy": "Gd 52%, Nb 21%, O 15%"}, {"frequency_cm-1": 73, "symmetry": "Ag", "relative_intensity": null, "raman_active": true, "kinetic_energy": "Gd 52%, Nb 21%, O 16%"}, {"frequency_cm-1": 81, "symmetry": "Bg", "relative_intensity": null, "raman_active": true, "kinetic_energy": "K 54%, Gd 24%"}, {"frequency_cm-1": 85, "symmetry": "Ag", "relative_intensity": null, "raman_active": true, "kinetic_energy": "K 36%, Gd 25%, Nb 24%"}, {"frequency_cm-1": 86, "symmetry": "Au (∥ b)", "relative_intensity": 0, "raman_active": false, "kinetic_energy": "K 67%, Gd 26%"}, {"frequency_cm-1": 91, "symmetry": "Au (∥ b)", "relative_intensity": 1, "raman_active": false, "kinetic_energy": "Gd 55%, K 18%"}, {"frequency_cm-1": 92, "symmetry": "Ag", "relative_intensity": null, "raman_active": true, "kinetic_energy": "K 69%, Gd 22%"}, {"frequency_cm-1": 94, "symmetry": "Bu (⊥ b)", "relative_intensity": 3, "raman_active": false, "kinetic_energy": "K 58%, Gd 31%"}, {"frequency_cm-1": 95, "symmetry": "Bg", "relative_intensity": null, "raman_active": true, "kinetic_energy": "Gd 61%, K 28%"}, {"frequency_cm-1": 100, "symmetry": "Bu (⊥ b)", "relative_intensity": 4, "raman_active": false, "kinetic_energy": "K 40%, Gd 34%"}, {"frequency_cm-1": 103, "symmetry": "Au (∥ b)", "relative_intensity": 0, "raman_active": false, "kinetic_energy": "K 61%, Gd 24%"}, {"frequency_cm-1": 104, "symmetry": "Bu (⊥ b)", "relative_intensity": 13, "raman_active": false, "kinetic_energy": "K 55%, Gd 26%"}, {"frequency_cm-1": 105, "symmetry": "Ag", "relative_intensity": null, "raman_active": true, "kinetic_energy": "Gd 77%"}, {"frequency_cm-1": 105, "symmetry": "Bg", "relative_intensity": null, "raman_active": true, "kinetic_energy": "Gd 47%, K 22%, Nb 18%"}, {"frequency_cm-1": 112, "symmetry": "Bg", "relative_intensity": null, "raman_active": true, "kinetic_energy": "Gd 81%"}, {"frequency_cm-1": 114, "symmetry": "Ag", "relative_intensity": null, "raman_active": true, "kinetic_energy": "Gd 62%, K 26%"}, {"frequency_cm-1": 117, "symmetry": "Bu (⊥ b)", "relative_intensity": 2, "raman_active": false, "kinetic_energy": "Gd 77%"}, {"frequency_cm-1": 119, "symmetry": "Au (∥ b)", "relative_intensity": 1, "raman_active": false, "kinetic_energy": "Gd 76%"}, {"frequency_cm-1": 120, "symmetry": "Bg", "relative_intensity": null, "raman_active": true, "kinetic_energy": "Gd 56%, K 31%"}, {"frequency_cm-1": 124, "symmetry": "Ag", "relative_intensity": null, "raman_active": true, "kinetic_energy": "Gd 58%, K 38%"}, {"frequency_cm-1": 126, "symmetry": "Bu (⊥ b)", "relative_intensity": 3, "raman_active": false, "kinetic_energy": "Gd 59%, K 36%"}, {"frequency_cm-1": 128, "symmetry": "Ag", "relative_intensity": null, "raman_active": true, "kinetic_energy": "K 56%, Gd 27%"}, {"frequency_cm-1": 129, "symmetry": "Au (∥ b)", "relative_intensity": 1, "raman_active": false, "kinetic_energy": "K 79%"}, {"frequency_cm-1": 131, "symmetry": "Bg", "relative_intensity": null, "raman_active": true, "kinetic_energy": "K 44%, Gd 39%"}, {"frequency_cm-1": 138, "symmetry": "Bg", "relative_intensity": null, "raman_active": true, "kinetic_energy": "K 62%, Gd 23%"}, {"frequency_cm-1": 139, "symmetry": "Ag", "relative_intensity": null, "raman_active": true, "kinetic_energy": "Gd 46%, Nb 27%, O 17%"}, {"frequency_cm-1": 140, "symmetry": "Au (∥ b)", "relative_intensity": 2, "raman_active": false, "kinetic_energy": "Gd 78%"}, {"frequency_cm-1": 144, "symmetry": "Bu (⊥ b)", "relative_intensity": 2, "raman_active": false, "kinetic_energy": "Gd 41%, K 34%"}, {"frequency_cm-1": 148, "symmetry": "Au (∥ b)", "relative_intensity": 3, "raman_active": false, "kinetic_energy": "Gd 28%, O 25%, Nb 24%"}, {"frequency_cm-1": 153, "symmetry": "Ag", "relative_intensity": null, "raman_active": true, "kinetic_energy": "Gd 46%, Nb 20%, O 15%"}, {"frequency_cm-1": 154, "symmetry": "Bg", "relative_intensity": null, "raman_active": true, "kinetic_energy": "Gd 38%, O 30%, K 16%"}, {"frequency_cm-1": 161, "symmetry": "Bu (⊥ b)", "relative_intensity": 19, "raman_active": false, "kinetic_energy": "Gd 51%, O 20%"}, {"frequency_cm-1": 162, "symmetry": "Bg", "relative_intensity": null, "raman_active": true, "kinetic_energy": "Gd 35%, Nb 30%, O 22%"}, {"frequency_cm-1": 165, "symmetry": "Bu (⊥ b)", "relative_intensity": 13, "raman_active": false, "kinetic_energy": "O 49%, Gd 21%, Nb 18%"}, {"frequency_cm-1": 166, "symmetry": "Au (∥ b)", "relative_intensity": 11, "raman_active": false, "kinetic_energy": "Gd 38%, O 28%, Nb 17%"}, {"frequency_cm-1": 168, "symmetry": "Ag", "relative_intensity": null, "raman_active": true, "kinetic_energy": "Gd 39%, O 24%, Nb 21%"}, {"frequency_cm-1": 176, "symmetry": "Bu (⊥ b)", "relative_intensity": 5, "raman_active": false, "kinetic_energy": "O 46%, K 19%, Gd 16%"}, {"frequency_cm-1": 177, "symmetry": "Au (∥ b)", "relative_intensity": 3, "raman_active": false, "kinetic_energy": "O 33%, Nb 30%, Gd 22%"}, {"frequency_cm-1": 178, "symmetry": "Bg", "relative_intensity": null, "raman_active": true, "kinetic_energy": "Gd 46%, O 24%"}, {"frequency_cm-1": 178, "symmetry": "Ag", "relative_intensity": null, "raman_active": true, "kinetic_energy": "Gd 45%, O 36%"}, {"frequency_cm-1": 185, "symmetry": "Bg", "relative_intensity": null, "raman_active": true, "kinetic_energy": "O 44%, Gd 34%"}, {"frequency_cm-1": 186, "symmetry": "Au (∥ b)", "relative_intensity": 14, "raman_active": false, "kinetic_energy": "Gd 53%, O 30%"}, {"frequency_cm-1": 190, "symmetry": "Ag", "relative_intensity": null, "raman_active": true, "kinetic_energy": "O 56%, Gd 23%"}, {"frequency_cm-1": 193, "symmetry": "Bg", "relative_intensity": null, "raman_active": true, "kinetic_energy": "Nb 35%, O 29%, Gd 26%"}, {"frequency_cm-1": 196, "symmetry": "Bu (⊥ b)", "relative_intensity": 9, "raman_active": false, "kinetic_energy": "O 54%, Nb 19%, Gd 17%"}, {"frequency_cm-1": 200, "symmetry": "Au (∥ b)", "relative_intensity": 0, "raman_active": false, "kinetic_energy": "O 49%, Nb 17%, Gd 17%"}, {"frequency_cm-1": 201, "symmetry": "Ag", "relative_intensity": null, "raman_active": true, "kinetic_energy": "Na 43%, O 23%, Nb 21%"}, {"frequency_cm-1": 205, "symmetry": "Bg", "relative_intensity": null, "raman_active": true, "kinetic_energy": "O 59%, Na 25%"}, {"frequency_cm-1": 205, "symmetry": "Au (∥ b)", "relative_intensity": 3, "raman_active": false, "kinetic_energy": "O 67%", "motion": "turns NbO₅ groups"}, {"frequency_cm-1": 209, "symmetry": "Bu (⊥ b)", "relative_intensity": 3, "raman_active": false, "kinetic_energy": "O 65%, Nb 15%"}, {"frequency_cm-1": 211, "symmetry": "Ag", "relative_intensity": null, "raman_active": true, "kinetic_energy": "O 68%"}, {"frequency_cm-1": 220, "symmetry": "Bg", "relative_intensity": null, "raman_active": true, "kinetic_energy": "O 87%", "motion": "stretches Gd–O"}, {"frequency_cm-1": 224, "symmetry": "Bu (⊥ b)", "relative_intensity": 9, "raman_active": false, "kinetic_energy": "O 48%, Na 36%"}, {"frequency_cm-1": 225, "symmetry": "Au (∥ b)", "relative_intensity": 2, "raman_active": false, "kinetic_energy": "O 64%, Na 28%", "motion": "stretches Gd–O"}, {"frequency_cm-1": 226, "symmetry": "Bg", "relative_intensity": null, "raman_active": true, "kinetic_energy": "O 62%, Na 24%"}, {"frequency_cm-1": 229, "symmetry": "Ag", "relative_intensity": null, "raman_active": true, "kinetic_energy": "O 50%, Na 39%"}, {"frequency_cm-1": 237, "symmetry": "Au (∥ b)", "relative_intensity": 0, "raman_active": false, "kinetic_energy": "O 62%, Na 29%"}, {"frequency_cm-1": 238, "symmetry": "Bu (⊥ b)", "relative_intensity": 13, "raman_active": false, "kinetic_energy": "Na 72%, O 17%"}, {"frequency_cm-1": 240, "symmetry": "Ag", "relative_intensity": null, "raman_active": true, "kinetic_energy": "Na 47%, Gd 24%, Nb 18%"}, {"frequency_cm-1": 251, "symmetry": "Bu (⊥ b)", "relative_intensity": 32, "raman_active": false, "kinetic_energy": "Na 48%, O 48%"}, {"frequency_cm-1": 252, "symmetry": "Au (∥ b)", "relative_intensity": 2, "raman_active": false, "kinetic_energy": "Na 63%, O 29%"}, {"frequency_cm-1": 253, "symmetry": "Bg", "relative_intensity": null, "raman_active": true, "kinetic_energy": "Na 63%, O 22%"}, {"frequency_cm-1": 254, "symmetry": "Ag", "relative_intensity": null, "raman_active": true, "kinetic_energy": "O 73%, Na 21%", "motion": "stretches Gd–O"}, {"frequency_cm-1": 259, "symmetry": "Au (∥ b)", "relative_intensity": 4, "raman_active": false, "kinetic_energy": "Na 45%, O 42%"}, {"frequency_cm-1": 264, "symmetry": "Bg", "relative_intensity": null, "raman_active": true, "kinetic_energy": "Na 44%, O 43%"}, {"frequency_cm-1": 267, "symmetry": "Bu (⊥ b)", "relative_intensity": 3, "raman_active": false, "kinetic_energy": "O 64%, Na 32%", "motion": "stretches Gd–O"}, {"frequency_cm-1": 272, "symmetry": "Ag", "relative_intensity": null, "raman_active": true, "kinetic_energy": "O 53%, Na 44%"}, {"frequency_cm-1": 273, "symmetry": "Ag", "relative_intensity": null, "raman_active": true, "kinetic_energy": "O 78%, Na 19%", "motion": "stretches Gd–O"}, {"frequency_cm-1": 273, "symmetry": "Au (∥ b)", "relative_intensity": 77, "raman_active": false, "kinetic_energy": "O 53%, Na 36%"}, {"frequency_cm-1": 276, "symmetry": "Bu (⊥ b)", "relative_intensity": 77, "raman_active": false, "kinetic_energy": "O 82%", "motion": "stretches Gd–O"}, {"frequency_cm-1": 276, "symmetry": "Bg", "relative_intensity": null, "raman_active": true, "kinetic_energy": "O 50%, Na 45%"}, {"frequency_cm-1": 279, "symmetry": "Bu (⊥ b)", "relative_intensity": 4, "raman_active": false, "kinetic_energy": "O 73%, Na 19%", "motion": "stretches Gd–O"}, {"frequency_cm-1": 281, "symmetry": "Au (∥ b)", "relative_intensity": 54, "raman_active": false, "kinetic_energy": "O 84%", "motion": "stretches Gd–O"}, {"frequency_cm-1": 285, "symmetry": "Ag", "relative_intensity": null, "raman_active": true, "kinetic_energy": "O 77%, Na 18%"}, {"frequency_cm-1": 291, "symmetry": "Bu (⊥ b)", "relative_intensity": 2, "raman_active": false, "kinetic_energy": "O 70%, Na 23%", "motion": "stretches Gd–O"}, {"frequency_cm-1": 292, "symmetry": "Bg", "relative_intensity": null, "raman_active": true, "kinetic_energy": "O 82%", "motion": "stretches Gd–O"}, {"frequency_cm-1": 298, "symmetry": "Au (∥ b)", "relative_intensity": 7, "raman_active": false, "kinetic_energy": "O 90%", "motion": "stretches Gd–O"}, {"frequency_cm-1": 299, "symmetry": "Ag", "relative_intensity": null, "raman_active": true, "kinetic_energy": "O 79%", "motion": "stretches Gd–O"}, {"frequency_cm-1": 303, "symmetry": "Bu (⊥ b)", "relative_intensity": 28, "raman_active": false, "kinetic_energy": "O 84%", "motion": "stretches Gd–O"}, {"frequency_cm-1": 304, "symmetry": "Bg", "relative_intensity": null, "raman_active": true, "kinetic_energy": "O 88%", "motion": "bends NbO₅ groups"}, {"frequency_cm-1": 307, "symmetry": "Au (∥ b)", "relative_intensity": 12, "raman_active": false, "kinetic_energy": "O 87%", "motion": "stretches Gd–O"}, {"frequency_cm-1": 318, "symmetry": "Ag", "relative_intensity": null, "raman_active": true, "kinetic_energy": "O 89%", "motion": "stretches Gd–O"}, {"frequency_cm-1": 328, "symmetry": "Bg", "relative_intensity": null, "raman_active": true, "kinetic_energy": "O 94%", "motion": "bends NbO₅ groups"}, {"frequency_cm-1": 335, "symmetry": "Au (∥ b)", "relative_intensity": 0, "raman_active": false, "kinetic_energy": "O 94%", "motion": "bends NbO₅ groups"}, {"frequency_cm-1": 339, "symmetry": "Bu (⊥ b)", "relative_intensity": 29, "raman_active": false, "kinetic_energy": "O 96%", "motion": "bends NbO₅ groups"}, {"frequency_cm-1": 342, "symmetry": "Ag", "relative_intensity": null, "raman_active": true, "kinetic_energy": "O 95%", "motion": "bends NbO₅ groups"}, {"frequency_cm-1": 349, "symmetry": "Au (∥ b)", "relative_intensity": 17, "raman_active": false, "kinetic_energy": "O 82%", "motion": "bends NbO₅ groups"}, {"frequency_cm-1": 353, "symmetry": "Bu (⊥ b)", "relative_intensity": 12, "raman_active": false, "kinetic_energy": "O 76%, Nb 23%", "motion": "bends NbO₅ groups"}, {"frequency_cm-1": 359, "symmetry": "Ag", "relative_intensity": null, "raman_active": true, "kinetic_energy": "O 78%, Nb 19%", "motion": "bends NbO₅ groups"}, {"frequency_cm-1": 365, "symmetry": "Bg", "relative_intensity": null, "raman_active": true, "kinetic_energy": "O 89%", "motion": "bends NbO₅ groups"}, {"frequency_cm-1": 375, "symmetry": "Bg", "relative_intensity": null, "raman_active": true, "kinetic_energy": "O 77%, Nb 20%", "motion": "bends NbO₅ groups"}, {"frequency_cm-1": 382, "symmetry": "Au (∥ b)", "relative_intensity": 59, "raman_active": false, "kinetic_energy": "O 80%, Nb 17%", "motion": "bends NbO₅ groups"}, {"frequency_cm-1": 385, "symmetry": "Bu (⊥ b)", "relative_intensity": 100, "raman_active": false, "kinetic_energy": "O 79%", "motion": "bends NbO₅ groups"}, {"frequency_cm-1": 391, "symmetry": "Bu (⊥ b)", "relative_intensity": 25, "raman_active": false, "kinetic_energy": "O 91%", "motion": "stretches Gd–O"}, {"frequency_cm-1": 393, "symmetry": "Ag", "relative_intensity": null, "raman_active": true, "kinetic_energy": "O 94%", "motion": "stretches Gd–O"}, {"frequency_cm-1": 400, "symmetry": "Bg", "relative_intensity": null, "raman_active": true, "kinetic_energy": "O 94%", "motion": "stretches Gd–O"}, {"frequency_cm-1": 402, "symmetry": "Bg", "relative_intensity": null, "raman_active": true, "kinetic_energy": "O 95%", "motion": "stretches Gd–O"}, {"frequency_cm-1": 405, "symmetry": "Au (∥ b)", "relative_intensity": 0, "raman_active": false, "kinetic_energy": "O 88%", "motion": "stretches Gd–O"}, {"frequency_cm-1": 406, "symmetry": "Ag", "relative_intensity": null, "raman_active": true, "kinetic_energy": "O 80%, Nb 18%", "motion": "bends NbO₅ groups"}, {"frequency_cm-1": 410, "symmetry": "Bu (⊥ b)", "relative_intensity": 44, "raman_active": false, "kinetic_energy": "O 85%", "motion": "bends NbO₅ groups"}, {"frequency_cm-1": 417, "symmetry": "Bu (⊥ b)", "relative_intensity": 4, "raman_active": false, "kinetic_energy": "O 98%", "motion": "stretches Gd–O"}, {"frequency_cm-1": 437, "symmetry": "Bg", "relative_intensity": null, "raman_active": true, "kinetic_energy": "O 96%", "motion": "stretches Gd–O"}, {"frequency_cm-1": 443, "symmetry": "Au (∥ b)", "relative_intensity": 0, "raman_active": false, "kinetic_energy": "O 97%", "motion": "bends NbO₅ groups"}, {"frequency_cm-1": 443, "symmetry": "Ag", "relative_intensity": null, "raman_active": true, "kinetic_energy": "O 92%", "motion": "bends NbO₅ groups"}, {"frequency_cm-1": 463, "symmetry": "Bg", "relative_intensity": null, "raman_active": true, "kinetic_energy": "O 97%", "motion": "stretches Gd–O"}, {"frequency_cm-1": 470, "symmetry": "Ag", "relative_intensity": null, "raman_active": true, "kinetic_energy": "O 99%", "motion": "stretches Gd–O"}, {"frequency_cm-1": 499, "symmetry": "Au (∥ b)", "relative_intensity": 11, "raman_active": false, "kinetic_energy": "O 96%", "motion": "bends NbO₅ groups"}, {"frequency_cm-1": 512, "symmetry": "Bg", "relative_intensity": null, "raman_active": true, "kinetic_energy": "O 98%", "motion": "stretches Gd–O"}, {"frequency_cm-1": 515, "symmetry": "Bu (⊥ b)", "relative_intensity": 37, "raman_active": false, "kinetic_energy": "O 98%", "motion": "stretches Gd–O"}, {"frequency_cm-1": 522, "symmetry": "Bg", "relative_intensity": null, "raman_active": true, "kinetic_energy": "O 98%", "motion": "stretches Nb–O antisymmetrically"}, {"frequency_cm-1": 524, "symmetry": "Au (∥ b)", "relative_intensity": 5, "raman_active": false, "kinetic_energy": "O 99%", "motion": "stretches Nb–O antisymmetrically"}, {"frequency_cm-1": 538, "symmetry": "Au (∥ b)", "relative_intensity": 4, "raman_active": false, "kinetic_energy": "O 97%", "motion": "stretches Gd–O"}, {"frequency_cm-1": 542, "symmetry": "Ag", "relative_intensity": null, "raman_active": true, "kinetic_energy": "O 94%", "motion": "stretches Nb–O antisymmetrically"}, {"frequency_cm-1": 542, "symmetry": "Bu (⊥ b)", "relative_intensity": 13, "raman_active": false, "kinetic_energy": "O 95%", "motion": "stretches Nb–O antisymmetrically"}, {"frequency_cm-1": 545, "symmetry": "Bg", "relative_intensity": null, "raman_active": true, "kinetic_energy": "O 98%", "motion": "stretches Gd–O"}, {"frequency_cm-1": 547, "symmetry": "Bu (⊥ b)", "relative_intensity": 1, "raman_active": false, "kinetic_energy": "O 99%", "motion": "bends NbO₅ groups"}, {"frequency_cm-1": 554, "symmetry": "Ag", "relative_intensity": null, "raman_active": true, "kinetic_energy": "O 99%", "motion": "stretches Gd–O"}, {"frequency_cm-1": 562, "symmetry": "Bu (⊥ b)", "relative_intensity": 9, "raman_active": false, "kinetic_energy": "O 89%", "motion": "stretches Nb–O antisymmetrically"}, {"frequency_cm-1": 568, "symmetry": "Ag", "relative_intensity": null, "raman_active": true, "kinetic_energy": "O 90%", "motion": "stretches Nb–O antisymmetrically"}, {"frequency_cm-1": 592, "symmetry": "Au (∥ b)", "relative_intensity": 95, "raman_active": false, "kinetic_energy": "O 87%", "motion": "stretches Nb–O antisymmetrically"}, {"frequency_cm-1": 594, "symmetry": "Bg", "relative_intensity": null, "raman_active": true, "kinetic_energy": "O 87%", "motion": "stretches Nb–O antisymmetrically"}, {"frequency_cm-1": 603, "symmetry": "Bu (⊥ b)", "relative_intensity": 88, "raman_active": false, "kinetic_energy": "O 88%", "motion": "stretches Nb–O antisymmetrically"}, {"frequency_cm-1": 604, "symmetry": "Ag", "relative_intensity": null, "raman_active": true, "kinetic_energy": "O 87%", "motion": "stretches Nb–O antisymmetrically"}, {"frequency_cm-1": 664, "symmetry": "Bg", "relative_intensity": null, "raman_active": true, "kinetic_energy": "O 84%, Nb 15%", "motion": "stretches Nb–O antisymmetrically"}, {"frequency_cm-1": 670, "symmetry": "Au (∥ b)", "relative_intensity": 0, "raman_active": false, "kinetic_energy": "O 84%, Nb 15%", "motion": "stretches Nb–O antisymmetrically"}, {"frequency_cm-1": 713, "symmetry": "Au (∥ b)", "relative_intensity": 6, "raman_active": false, "kinetic_energy": "O 86%", "motion": "stretches Nb–O"}, {"frequency_cm-1": 728, "symmetry": "Bg", "relative_intensity": null, "raman_active": true, "kinetic_energy": "O 88%", "motion": "stretches Nb–O"}, {"frequency_cm-1": 730, "symmetry": "Bu (⊥ b)", "relative_intensity": 49, "raman_active": false, "kinetic_energy": "O 91%", "motion": "stretches Nb–O"}, {"frequency_cm-1": 739, "symmetry": "Ag", "relative_intensity": null, "raman_active": true, "kinetic_energy": "O 90%", "motion": "stretches Nb–O"}, {"frequency_cm-1": 804, "symmetry": "Au (∥ b)", "relative_intensity": 0, "raman_active": false, "kinetic_energy": "O 93%", "motion": "stretches Nb–O"}, {"frequency_cm-1": 809, "symmetry": "Bg", "relative_intensity": null, "raman_active": true, "kinetic_energy": "O 91%", "motion": "stretches Nb–O"}, {"frequency_cm-1": 811, "symmetry": "Ag", "relative_intensity": null, "raman_active": true, "kinetic_energy": "O 90%", "motion": "stretches Nb–O"}, {"frequency_cm-1": 812, "symmetry": "Bu (⊥ b)", "relative_intensity": 56, "raman_active": false, "kinetic_energy": "O 91%", "motion": "stretches Nb–O"}]}, "structure": {"cell": {"a": 24.022, "b": 5.632, "c": 11.151, "beta": 116.38}, "sites": [["K", "8f", 0.2492, 0.0543, 0.1329], ["Na", "8f", 0.1587, 0.4612, 0.5225], ["Gd", "8f", 0.0623, 0.4632, 0.6717], ["Gd", "8f", 0.0626, 0.0463, 0.9496], ["Nb", "8f", 0.1506, 0.0348, 0.2824], ["O", "4e", 0, 0.7424, 0.25], ["O", "8f", 0.0009, 0.2513, 0.4764], ["O", "8f", 0.0999, 0.2311, 0.3396], ["O", "8f", 0.1298, 0.1905, 0.6373], ["O", "8f", 0.1314, 0.2754, 0.1395], ["O", "8f", 0.1345, 0.2265, 0.877], ["O", "8f", 0.2353, 0.0653, 0.376]], "relaxed_in": "r²SCAN", "starting_structure": "a measured one from the Crystallography Open Database"}, "ground_state": {"method": "r²SCAN", "program": "dft", "energy_above_hull_meV_per_atom": 0, "magnetic_order": "antiferromagnetic", "kind_of_order_is_decided_in_this_method": false}, "notes_on_the_results": {"notes": ["The second strongest line, at 592 cm⁻¹, is 95% as strong as the strongest, so a small error could make them change places.", "The Born charges, as means over directions and each element's atoms, are 1.22 for K, 1.21 for Na, 3.70 for Gd, 4.46 for Nb and −2.20 for O. A line's dipole needn't follow from the mean Born charges, since their principal values run from 2.77 to 4.88 for Gd and from −3.43 to −0.99 for O.", "The remaining notes are on the crystal's structure and ground state.", "The magnetic order is undecided, since the lowest states are too close to rank with confidence."]}, "run_times": {"this_property": ["r²SCAN finite-difference Γ-point phonons with their ground state (46 atoms, 16 k-points, spin-polarised): 83 min on 16 vCPUs (Intel Xeon).", "r²SCAN single point with Berry-phase polarisation, 70 runs (46 atoms, 32 k-points, spin-polarised): 65 s to 4.0 min each on 16 vCPUs (Intel Xeon), summing to 2.2 h.", "HSE06 single point (46 atoms, 6 k-points, spin-polarised): 2.4 min on 16 vCPUs (Intel Xeon).", "HSE06 DFPT permittivity and Born charges with their ground state (46 atoms, 6 k-points, further k-points of its own for the field's response, spin-polarised): 18 min on 32 vCPUs (Intel Xeon).", "Together these used 67 vCPU-hours."]}}